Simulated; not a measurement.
{"capacitor": "A film of polar (Pca2₁) Hf₀.₅Zr₀.₅O₂ (001), 8 cation planes thick, at the polar bulk's lattice, between Pt(111) electrodes", "model": "It's a periodic stack at 0 K, which starts as one domain with abrupt, coherent interfaces, though the search may move their outermost anions. One slab of the electrode joins the film's top to the next image's bottom, which shorts the capacitor. The cell's area is 26.4 Å², each plane has 2 of the film's cations, and the electrodes are strained onto it. The alloy is one ordered arrangement, with the same composition in every layer, so its gap can differ from a random alloy's. Unless a change is named, the film starts stoichiometric, with each face ending in half of a plane of O, one for each outermost cation. Polarisation is counted from the cubic fluorite's, with every O kept between its two planes of cations.", "method": "Plane-wave PAW DFT in VASP 6.6.1 at 520 eV, with 6 irreducible k-points, Gaussian smearing of 0.15 eV and no spin. For each face the learned potential PET-MAD proposed structures, from a basin-hopping search of the registry and the outermost atoms' places, at one orientation of the electrode. Where it found several low ones, they were ranked by three DFT steps each, in a film of 6 cation planes whose middle was held as in the bulk. The whole stack's atoms and its third cell vector were then relaxed in r²SCAN+rVV10, with PET-MAD proposing the steps. Every other method is a single point on that structure. A barrier is the distance from the Fermi level to the film's band edge, extrapolated to its outermost cations along the straight line of the electrostatic potential at its middle's atoms, whose slope is the field. In a polar (001) fluorite that line is fitted with a tail from each face, which falls to 31% a plane, so its field is the one that the middle would have without the faces' distortions. r²SCAN+rVV10's edges are those of a crystal that repeats the film's middle, on a Γ-centred mesh and without spin–orbit coupling. Each other method's edges are those, moved by its difference from r²SCAN+rVV10 in the bulk. r²SCAN+rVV10, PBEsol, LDA and RPBE, whose gaps are too small, are each self-consistent in the whole stack, as is TASK, whose gap is wider. The values with HSE06's edges keep r²SCAN+rVV10's potential and Fermi level in the stack. The polarisation is the Berry phase of the crystal that repeats the middle, and the displacement field adds the electrons' response to the film's field, by PBEsol's optical permittivity. A layer's offset is null where it lacks a fifth or more of the bulk's anions. A contact is a pair within 1.2 times the sum of its covalent radii, and isn't a bond where anions lie between two metals.", "known_errors": "These ideal interfaces miss our marks against measured ones, which are rough, oxidised and full of defects. Our 52 barriers with HSE06's edges are a mean of 0.6 eV (28%) off, counting three that we couldn't calculate as wholly wrong, and their changes between electrodes 0.47 eV (94%), with 71% of signs right. In GaN the Fermi level always came out too near the valence band, by up to 1.2 eV. In our own tests, HSE06 in the whole stack differed from its edges alone by a mean of 0.15 eV, and by up to 0.7 (25%). An electrode twice as thick moved two stacks' barriers by up to 0.07 eV (3%), and Quantum ESPRESSO matched VASP's PBEsol barriers to a mean of 0.01 eV (under 1%). The barriers' changes on switching also miss our mark. Eight are a mean of 0.7 eV (130%) from measured ones, which is worse than guessing no change. SrRuO₃'s screening length on BaTiO₃ is 2.1 and 3.4 times two measured ones. An electrode twice as thick moved two stacks' changes by 0.05 eV (14 and 10%). Faces of nearly the same energy can have very different barriers, and the search can miss a lower one. Between HfO₂, Hf₀.₅Zr₀.₅O₂ and ZrO₂ on one electrode, beyond the usual shift between those films, 30% of the barriers differed by over 0.25 eV (14% of their mean), and the worst by 2.5 eV, which can reverse the change on switching. So such a difference may come from the face that was found, and not from the film or electrode.", "numerical_checks": "The relaxation took 10 DFT points, and left a largest force of 0.025 eV/Å. With the faces' tails fitted, r²SCAN+rVV10's voltage across the film, as the top's barrier less the bottom's, is 0.40 V, where a plain line gives 0.12. A single point with spin ended with no moment over 0.05 µB. A finer k-mesh moves PBEsol's barriers by up to 0.005 eV (0.1% of its gap), and the voltage across the film from 0.394 to 0.394 V (by 0%).", "doubts": ["The electrode is strained by up to 5.7%."], "the_film's_bulk": {"lattice": "stress-free", "atoms_in_its_cell": 12, "that_cell's_r²SCAN+rVV10_edges_A": [5.245, 5.035, 5.057], "angles_deg": [90.0, 90.0, 90.0], "gaps_eV": {"r²SCAN+rVV10": 4.59, "PBEsol": 4.03, "LDA": 3.97, "RPBE": 4.14, "TASK": 5.33, "HSE06": 5.75}, "the_polar_phase's_r²SCAN+rVV10_polarisation_across_the_film_uC_per_cm2": 54.7, "its_PBEsol_optical_permittivity": 5.22}, "the_electrodes": {"crystal": "fcc Pt", "face": "Pt(111)", "r²SCAN+rVV10_bulk_a_b_c_A": [3.935, 3.935, 3.935], "principal_strains_to_fit_the_film_percent": [4.5, -5.7], "atomic_planes": 5, "atoms_in_its_first_plane": {"Pt": 4}}, "on_switching": {"about": "The downward state is the upward one inverted. Each polarity has its own lowest interfaces, so these include any change in their bonding or registry, which a real electrode may not follow. The effective screening length is ε₀ times the barrier's change over the displacement field's, and is negative where that bonding outweighs the imperfect screening.", "either_electrode": {"electron_barrier_with_the_polarisation_pointing_away_less_towards_it_eV": {"r²SCAN+rVV10": -0.4, "PBEsol": -0.39, "LDA": -0.39, "RPBE": -0.4, "TASK": -0.42, "the_methods_agree_in_sign": "yes", "PBEsol_on_a_finer_k-mesh": -0.39}, "r²SCAN+rVV10_effective_screening_length_A": -0.029}}, "polarised_upwards": {"outcome": "It stays polar, with 107% of the bulk's polarisation across its middle.", "between_the_outermost_cation_planes_A": 17.55, "barriers_at_the_bottom_and_top_eV": {"HSE06's edges on r²SCAN+rVV10's line-up": {"for_electrons": [3.12, 3.51], "for_holes": [2.64, 2.24]}, "r²SCAN+rVV10": {"for_electrons": [2.7, 3.09], "for_holes": [1.9, 1.5]}, "PBEsol": {"for_electrons": [2.35, 2.75], "for_holes": [1.68, 1.28]}, "LDA": {"for_electrons": [2.31, 2.69], "for_holes": [1.67, 1.28]}, "RPBE": {"for_electrons": [2.41, 2.81], "for_holes": [1.73, 1.33]}, "TASK": {"for_electrons": [3.15, 3.57], "for_holes": [2.17, 1.75]}, "PBEsol_on_a_finer_k-mesh": {"for_electrons": [2.36, 2.75], "for_holes": [1.67, 1.28]}}, "upward_field_in_the_film_MV_per_cm": {"r²SCAN+rVV10": 2.3, "PBEsol": 2.2, "LDA": 2.2, "RPBE": 2.3, "TASK": 2.4}, "r²SCAN+rVV10_in_the_middle": {"upward_polarisation_of_its_structure_at_no_field_uC_per_cm2": 58.5, "upward_displacement_field_uC_per_cm2": 59.5, "strain_across_the_film_percent": -0.3}, "r²SCAN+rVV10_cation_planes_from_the_bottom": {"height_A": [0.0, 2.51, 5.04, 7.57, 10.09, 12.61, 15.1, 17.55], "cations'_offset_above_their_layer's_anions_A": [null, 0.3, 0.31, 0.31, 0.31, 0.32, 0.34, null], "that_offset_in_the_bulk_A": [0.29, 0.29, 0.29, 0.29, 0.29, 0.29, 0.29, 0.29], "states_at_the_Fermi_level_per_eV_and_cation": [0.031, 0.0021, 0.00016, 1.3e-05, 2.6e-05, 0.00036, 0.0043, 0.044], "cations'_mean_Bader_charge_e": [2.62, 2.67, 2.67, 2.67, 2.67, 2.67, 2.67, 2.5]}, "r²SCAN+rVV10_interfaces": {"bottom": {"outermost_cations_to_the_electrode's_first_plane_A": 3.13, "that_plane's_buckling_A": 0.08, "outermost_non-metals'_heights_beyond_those_cations_A": {"O": [1.18, 1.18]}, "contacts_from_the_film_to_the_electrode": [{"pair": "O–Pt", "per_nm2": 7.6, "shortest_and_mean_A": [1.98, 1.98]}, {"pair": "Zr–Pt", "per_nm2": 11.4, "shortest_and_mean_A": [3.3, 3.5]}, {"pair": "Hf–Pt", "per_nm2": 11.4, "shortest_and_mean_A": [3.46, 3.54]}], "Bader_charge_of_the_electrode's_nearer_half_e_per_nm2": 0.96, "outermost_non-metals'_mean_Bader_charges_e": {"O": -1.11}, "search": "PET-MAD relaxed 192 structures, and DFT tried 3. In J/m² over the chosen one they had 0.00, 0.02, 0.31 in r²SCAN+rVV10, roughly, and 0.00, 0.26, 0.27 on PET-MAD."}, "top": {"outermost_cations_to_the_electrode's_first_plane_A": 2.36, "that_plane's_buckling_A": 0.08, "outermost_non-metals'_heights_beyond_those_cations_A": {"O": [0.2, 0.23]}, "contacts_from_the_film_to_the_electrode": [{"pair": "O–Pt", "per_nm2": 7.6, "shortest_and_mean_A": [2.16, 2.18]}, {"pair": "Hf–Pt", "per_nm2": 15.1, "shortest_and_mean_A": [2.93, 3.02]}, {"pair": "Zr–Pt", "per_nm2": 15.1, "shortest_and_mean_A": [2.97, 3.01]}], "Bader_charge_of_the_electrode's_nearer_half_e_per_nm2": -2.7, "outermost_non-metals'_mean_Bader_charges_e": {"O": -1.18}, "search": "Of 192 structures relaxed on PET-MAD, no other was distinct and low enough to try in DFT."}}, "r²SCAN+rVV10_structure": {"formula": "O32Zr8Hf8Pt20", "cell_A": [[0.002, 5.035, 0.0], [-5.245, 0.0, 0.0], [1.658, -0.981, 32.365]], "atoms_x_y_z_A": "Pt -0.10 4.60 -5.46; Pt -1.41 2.08 -5.44; Pt -4.03 2.10 -5.43; Pt -2.72 4.62 -5.43; Pt -4.02 3.73 -3.16; Pt -1.40 3.75 -3.16; Pt -0.10 1.14 -3.12; Pt -2.72 1.27 -3.08; O -1.35 3.59 -1.18; O -3.99 3.76 -1.18; Zr -2.69 2.53 -0.03; Hf -0.07 4.73 0.03; O -1.82 0.77 0.61; O -4.45 1.45 0.63; O -3.79 3.83 1.26; O -1.15 3.42 1.26; Hf -4.98 2.45 2.50; Zr -2.36 4.83 2.51; O -3.22 1.51 3.17; O -0.59 0.75 3.18; O -1.29 3.43 3.76; O -3.93 3.84 3.77; Hf -0.08 4.79 5.04; Zr -2.70 2.47 5.05; O -1.85 0.73 5.68; O -4.48 1.48 5.71; O -3.78 3.84 6.30; O -1.13 3.43 6.30; Hf -4.98 2.48 7.56; Zr -2.36 4.82 7.57; O -3.21 1.52 8.21; O -0.58 0.76 8.23; O -3.93 3.85 8.82; O -1.28 3.43 8.82; Hf -0.08 4.80 10.09; Zr -2.70 2.47 10.10; O -1.87 0.72 10.71; O -4.49 1.50 10.73; O -3.79 3.86 11.35; O -1.14 3.43 11.35; Hf -4.98 2.48 12.60; Zr -2.35 4.82 12.61; O -3.17 1.57 13.17; O -0.54 0.71 13.20; O -3.91 3.87 13.89; O -1.26 3.41 13.89; Hf -0.11 4.82 15.10; Zr -2.72 2.46 15.11; O -1.96 0.62 15.54; O -4.58 1.61 15.56; O -3.86 3.91 16.45; O -1.21 3.38 16.45; Hf -4.97 2.45 17.54; Zr -2.35 4.82 17.56; O -0.47 0.61 17.74; O -3.09 1.65 17.77; Pt -1.27 3.29 19.87; Pt -0.57 0.75 19.90; Pt -3.91 3.85 19.90; Pt -3.18 1.36 19.95; Pt -5.13 2.99 22.33; Pt -2.51 3.01 22.33; Pt -3.74 0.50 22.34; Pt -1.12 0.49 22.38; Pt -5.03 4.57 24.64; Pt -2.41 4.58 24.64; Pt -3.73 2.06 24.65; Pt -1.11 2.08 24.66"}}, "notes_on_the_results": {"doubts": ["In this stack, the top electrode's plane 1, counted from the film, rearranged, with atoms 0.4 Å (rms) from its crystal's sites."]}, "run_times": ["r²SCAN+rVV10 relaxation of the film's bulk crystal in VASP (12 atoms): 974 s on 32 vCPUs (AMD EPYC).", "r²SCAN+rVV10, PBEsol, LDA, RPBE, TASK band edges of the film's bulk crystal in VASP (12 atoms): 110 s on 32 vCPUs (AMD EPYC).", "HSE06 band edges of the film's bulk crystal in VASP (12 atoms): 2,856 s on 32 vCPUs (AMD EPYC).", "r²SCAN+rVV10 Berry phases and PBEsol optical permittivity of the film's bulk crystal in VASP (12 atoms): 1,084 s on 32 vCPUs (AMD EPYC).", "r²SCAN+rVV10 relaxation of an electrode's bulk crystal in VASP (4 atoms): 309 s on 16 vCPUs (AMD EPYC).", "search for an interface's structure with the learned potential PET-MAD, 2 runs (44 atoms): 269 to 317 s each on 32 vCPUs (AMD EPYC).", "first relaxation of a capacitor with the learned potential PET-MAD, 4 runs (56 to 68 atoms): 23 to 38 s each on 8 vCPUs (AMD EPYC, Intel Xeon).", "r²SCAN+rVV10 relaxation of a capacitor in VASP, with steps from PET-MAD, 5 runs (56 to 68 atoms): 629 to 3,181 s each on 32 vCPUs (AMD EPYC, Intel Xeon).", "r²SCAN+rVV10 single point of a capacitor in VASP, with Bader charges by critic2 (68 atoms): 416 s on 32 vCPUs (Intel Xeon).", "PBEsol, LDA, RPBE single points of a capacitor in VASP (68 atoms): 482 s on 32 vCPUs (AMD EPYC).", "PBEsol single point of a capacitor in VASP (68 atoms): 594 s on 32 vCPUs (AMD EPYC).", "r²SCAN+rVV10 single point of a capacitor with spin in VASP (68 atoms): 1,035 s on 32 vCPUs (Intel Xeon).", "TASK single point of a capacitor in VASP (68 atoms): 522 s on 32 vCPUs (AMD EPYC).", "r²SCAN+rVV10 band edges and Berry phase of a crystal that repeats the film's middle in VASP (12 atoms): 232 s on 32 vCPUs (AMD EPYC)."]}